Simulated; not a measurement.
{"formula": "W0.75Zr0.25S2", "space_group": "R3m", "property": "random alloy", "of": {"alloy": "W1-xZrxS2", "x": 0.25}, "method": {"name": "r²SCAN+rVV10 on a special quasirandom cell of 60 atoms, at 0 K and without the entropy of mixing", "program": "The DFT code, and icet 4.0 for the arrangement", "known_error": "We have no test on such alloys, and in our tests on eight alloys of two metals, the mixing energy missed the measured or fitted one by 17 meV per atom on average, and by 48 in Cu–Au."}, "notes": ["The distances are means over each shared site's 6 nearest atoms.", "The formation energy is relative to bcc W, ω-Zr (lower in r²SCAN+rVV10 than its usual form) and orthorhombic S₈.", "Our list of phases has no other structure of this formula, so none was compared."], "structure": {"cell": {"a": 3.279, "c": 18.366}, "sites": [[{"W": 0.75, "Zr": 0.25}, "3a", 0, 0, 0], ["S", "3a", 0, 0, 0.2491], ["S", "3a", 0, 0, 0.4177]], "relaxed_in": "r²SCAN+rVV10", "starting_structure": "one between the relaxed WS2 and ZrS2, both begun in the structure of WS2, which is a measured one from the Crystallography Open Database"}, "values": {"mixing_energy_meV_per_atom": 70.3, "interaction_parameter_eV_per_shared_site": 1.125, "formation_energy_eV_per_atom": -1.012, "density_g_per_cm3": 6.55, "volume_Å3_per_atom": 19.0, "volume_above_vegards_law_percent": -1.1, "mean_nearest_neighbour_distances_Å": {"W–S": 2.42, "Zr–S": 2.54}}, "ground_state": {"method": "r²SCAN+rVV10", "program": "dft", "energy_above_hull_meV_per_atom": 124}, "notes_on_the_results": {"notes": ["The cell has no gap in r²SCAN+rVV10, so HSE06 wasn't run.", "By a learned potential, ZrS2 would distort in this structure and gain 4 meV per atom. Its energy and volume leave that out, while the alloy's cell was free to distort, so the mixing energy may be too low, and the departure from Vegard's law may be the distortion's.", "Among measured and predicted phases the hull is of WS2 (P6_3/mmc) and ZrS2 (P-3m1), and lies 54 meV per atom below the end members in this structure, from which the mixing energy is taken.", "The mixing energy takes the end members on the cell's own k-points, and would be 70.3 meV per atom with them on their usual meshes. In our tests on small cells of metals, the k-points left errors of up to 4 meV per atom in the mixing energy.", "Neither end member was found to have moments, and the cell was calculated without spin. Another cell, which was started with parallel spins on Zr, gave a mixing energy of 70.3 meV per atom, at x = 0.25.", "The structure is the supercell's average, in WS2's symmetry, and the atoms lie up to 0.21 Å from its sites. A learned potential took the relaxation's first steps, and DFT finished it."]}, "run_times": {"this_property": ["r²SCAN+rVV10 single point, 6 runs (3 atoms): from 2 s (108 k-points) to 14 s (196 k-points, spin-polarised) on 4 vCPUs, summing to 42 s.", "r²SCAN+rVV10 single point, 6 runs: from 11 s (3 atoms, 2,000 k-points) to 3.2 min (60 atoms, 100 k-points) on 16 vCPUs (AMD EPYC), summing to 9.3 min.", "r²SCAN+rVV10 relaxation, 6 runs (3 atoms): from 5 s (722 k-points, 4 steps) to 8 s (578 k-points, 2 steps) on 4 vCPUs, summing to 43 s.", "r²SCAN+rVV10 relaxation, 3 runs (60 atoms, 3×3×3 k-mesh, 6 steps): from 1.9 min to 8.1 min (spin-polarised) on 16 vCPUs (AMD EPYC), summing to 17 min.", "r²SCAN+rVV10 single point with band energies, 5 runs (3 atoms): from 3 s (196 k-points, bands at 37 k-points) to 10 s (432 k-points, bands at 181 k-points) on 4 vCPUs, summing to 28 s.", "r²SCAN+rVV10+SOC single point with band energies, 2 runs (3 atoms, 108 k-points): 3 s (bands at 11 k-points) and 3 s (with a search for the band edges over many further k-points) on 4 vCPUs (AMD EPYC).", "The learned potential PET-MAD, first guess at the structure, which DFT may not use (3 atoms): 9 s on 4 vCPUs (AMD EPYC).", "The learned potential PET-OMat, relaxations of the shaken end members, with the choice of their supercell (60 atoms): 72 s on 4 vCPUs (Intel Xeon).", "icet and the learned potential PET-OMat, search for a special quasirandom structure, and its relaxation to start DFT from (60 atoms): 53 s on 4 vCPUs (Intel Xeon).", "r²SCAN+rVV10 relaxation, unconverged, 2 runs (60 atoms, 3×3×3 k-mesh, 6 steps): 2.4 min and 7.4 min (spin-polarised) on 16 vCPUs (AMD EPYC).", "Together these used 9.9 vCPU-hours.", "Of these, the runs added for a random alloy's supercell (methods run: r²SCAN+rVV10, a learned potential) used 9.9 vCPU-hours.", "A calculation may also rest on runs that weren't added for it.", "Its runs, timed or not, include those on its pure end members."]}}